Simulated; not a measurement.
{"step": "SiI3OCH3* → SiI2OCH3* + I*", "face": "TaSi₂(10-12)", "about": "Part of a network of reactions for the thermal atomic layer deposition of TaSi2 on itself. The slab was cut from the crystal at rev-vdW-DF2's lattice (a = 4.800, c = 6.586 Å), and is 7.6 Å thick, with its lowest 52% of atoms held and Si outermost. In rev-vdW-DF2 it had the lowest surface energy of 24 endings of 6 low-index faces that aren't polar, each in its smallest cell, at chemical potentials midway between those of the film's equilibria with its two neighbouring solids. In rev-vdW-DF2's tests of this slab with Cl, CO and an adatom, a finer k-mesh than the energies' moved an energy of adsorption by up to 0.009 eV (0.6%), a wider cell (where the site was the same) by 0.01 eV (0.7%), and more held layers by 0.06 eV (3.8%), where the percentages are of those energies' mean size.", "method": "Plane-wave PAW DFT in our DFT code. rev-vdW-DF2 made the structures and vibrations, from starts that learned potentials proposed, and r²SCAN+rVV10, optB88-vdW and RPBE are single points on those structures. optB88-vdW is close kin to rev-vdW-DF2, so their agreement shows little, and RPBE has no dispersion, so it binds large fragments too weakly. A star marks what is adsorbed. Each fragment is alone in its cell on a clean face, where a film that grows is crowded and rough. Energies are electronic, with no zero-point energy unless they say so. The slab is Ta27Si60, with its lowest 45 atoms held, in a cell of 1.53 nm² by 27.5 Å, with a dipole correction. Its k-mesh is 2×2 shifted for structures and 3×3 shifted for energies, which are extrapolated from a Gaussian smearing of 0.2 eV. Each energy had a search for lower electronic states. rev-vdW-DF2's also tested for a magnet, and the other methods have spin only where it found one. Wavenumbers are with the slab held still, so by the reduced mass the stretch of a bond to one of its atoms is too low, by up to about half where that atom is much the lighter. Reactants and products are each at their lowest found, and apart, from runs that aren't among those timed here. For a metal complex that any cycle doses, a whole silane, H2, O2, O3 and N2O, that is only among the forms in which it lands from the gas. Free molecules and solids were relaxed in rev-vdW-DF2 too, in cells and meshes of their own, and each method has one cutoff for them and the slab. Atoms count as bonded within 1.22 times the sum of their covalent radii plus 0.1 Å, and hollows of different stacking aren't told apart.", "search": "The learned potential PET-MAD began 18 scans and 40 guesses with the bonds half made, and refined the lowest, which it also tried at 24 other places. Another learned potential climbed from 32 copies of the lowest tops. DFT tried 3 of the lowest paths, and a lower one may exist. Moves between sites and conformers are taken to be faster than the step. One calculator jumped between all these structures, which is the likely cause of any warning on its trajectory's energy.", "known_errors": ["Against 15 barriers of small molecules on Ru, Rh, Ir and NiAl, derived from measurements (three are those of functionals that match molecular beams, one of them RPBE), the mean absolute error was 0.41 eV (46% of the mean size) in rev-vdW-DF2, 0.50 (55%) in r²SCAN+rVV10, 0.35 (39%) in optB88-vdW and 0.16 (18%) in RPBE. On average rev-vdW-DF2 put the 7 from the gas 0.56 eV (77%) too low, the 5 splittings on the surface 0.29 eV (31%) too low and the 3 recombinations 0.28 eV (22%) too high. In rev-vdW-DF2, 29 differences between them of over 0.2 eV (0.87 on average) were 58% off, and 86% had the right sign. So rev-vdW-DF2 missed our pass mark (0.2 eV and 25%, with differences under 50% off and 85% right in sign). RPBE met it. Trends between faces are barely tested. No measured case had a halogen, a precursor or a large ligand, or was on Mo or a silicide.", "A random 162 steps were searched again on PET-MAD alone, about three times as hard and from another seed. In rev-vdW-DF2 its top was over 0.1 eV lower (about 14% of a typical barrier) in 24, and that much higher in 11. Only 10 of the lower ones were converged saddles that lead to the products, and those were at most 0.5 eV lower.", "As a test of the program alone, VASP made r²SCAN+rVV10 single points on the same structures for 1099 steps of smaller fragments without spin. Its barriers differed from our DFT code's by a mean 0.004 eV (0.6% of their mean size), and by at most 0.03."], "outcome": "The top is a saddle that was converged on DFT's forces, with a negative curvature along its mode. DFT relaxations from its two sides gave the structures before and after it. Those could stop at 0.05 eV/Å, so either may be a shelf and no true minimum.", "top_above_the_reactants_eV": {"rev-vdW-DF2": 0.21, "r²SCAN+rVV10": 0.31, "optB88-vdW": 0.21, "RPBE": 0.3, "range": "0.10 eV, 39% of their mean size (0.10 eV without RPBE)"}, "top_above_the_free_molecule_eV": {"rev-vdW-DF2": -0.49, "r²SCAN+rVV10": -0.39, "optB88-vdW": -0.57, "RPBE": 0.74, "range": "1.31 eV, 239% of their mean size (0.18 eV without RPBE)", "signs": "differ, but only by RPBE's"}, "reaction_energy_eV": {"rev-vdW-DF2": -1.79, "r²SCAN+rVV10": -1.8, "optB88-vdW": -1.68, "RPBE": -1.16, "range": "0.64 eV, 40% of their mean size (0.12 eV without RPBE)", "signs": "agree"}, "rates": {"about": "By transition-state theory, at kT/h over the highest in free energy of the top and the two sides, with no tunnelling, diffusion or count of equivalent paths. Where two fragments meet, a constant is per site, and is to be multiplied by both coverages. The adsorbate's atoms vibrate harmonically on a rigid slab, with imaginary modes and those under 50 cm⁻¹ raised to that, which understates the entropy of what is loosely bound.", "°C": [200, 300, 400], "forward": {"rev-vdW-DF2_zero_point_change_to_the_top_eV": -0.02, "rev-vdW-DF2_prefactor_over_the_top_at_300_°C_per_s": "3.8e+12", "log10_rate_constant_per_s": {"rev-vdW-DF2": [10.5, 10.9, 11.2], "r²SCAN+rVV10": [9.4, 10.0, 10.4], "optB88-vdW": [10.5, 10.9, 11.2], "RPBE": [9.5, 10.1, 10.5], "range": [1.1, 0.9, 0.8], "range_without_RPBE": [1.1, 0.9, 0.8]}}, "backward": {"rev-vdW-DF2_zero_point_change_to_the_top_eV": -0.01, "rev-vdW-DF2_prefactor_over_the_top_at_300_°C_per_s": "1.2e+13", "log10_rate_constant_per_s": {"rev-vdW-DF2": [-8.2, -4.4, -1.8], "r²SCAN+rVV10": [-9.4, -5.4, -2.7], "optB88-vdW": [-7.0, -3.4, -1.0], "RPBE": [-2.4, 0.4, 2.3], "range": [7.0, 5.8, 5.0], "range_without_RPBE": [2.4, 2.0, 1.7]}}, "from_the_gas": {"about": "Of an ideal gas that is trapped at every collision, and then either leaves or takes this step, on 15 sites a nm².", "collisions_per_site_and_s_at_10_Pa": [3900.0, 3500.0, 3200.0], "log10_chance_per_collision": {"rev-vdW-DF2": [-0.9, -1.6, -2.0], "r²SCAN+rVV10": [-1.9, -2.4, -2.8], "optB88-vdW": [-0.3, -0.9, -1.5], "RPBE": [-13.9, -12.3, -11.2], "range": [13.6, 11.4, 9.7], "range_without_RPBE": [1.6, 1.5, 1.3]}}}, "in_rev-vdW-DF2": {"apart": {"SiI3OCH3*": "I to 1 Ta", "SiI2OCH3*": "O to 1 Si; Si to 1 Si and 1 Ta; I to 1 Ta", "I*": "I to 1 Si and 2 Ta"}, "along_the_path": {"before": {"eV_against_the_top_on_the_structures_mesh": -0.1, "parting_Si6–I7_Å": 2.56, "bonded": "I to 1 Ta"}, "top": {"eV_against_the_top_on_the_structures_mesh": 0.0, "parting_Si6–I7_Å": 2.77, "bonded": "I to 1 Si and 1 Ta"}, "after": {"eV_against_the_top_on_the_structures_mesh": -1.3, "parting_Si6–I7_Å": 4.16, "bonded": "Si to 1 Si; I to 1 Si and 1 Ta"}}, "at_the_top": {"bonds_to_the_slab_Å": {"I7–Si(s)": [2.92], "I7–Ta(s)": [2.94]}, "own_bonds_Å": {"C1–H2": 1.1, "C1–H3": 1.1, "C1–H4": 1.1, "C1–O5": 1.44, "O5–Si6": 1.64, "Si6–I7": 2.77, "Si6–I8": 2.51, "Si6–I9": 2.5}, "bader_charge_e": -0.25, "bader_charges_e": {"C1": 0.47, "H2": 0.03, "H3": 0.03, "H4": 0.01, "O5": -1.35, "Si6": 1.67, "I7": -0.28, "I8": -0.43, "I9": -0.4}, "work_function_eV": {"clean": 4.94, "with_it": 4.92}, "d_band_centre_of_the_bonded_atoms_when_clean_eV": 0.61, "largest_move_of_a_slab_atom_Å": 0.17, "wavenumbers_cm-1": "39i 7 16 25 45 46 58 70 80 108 109 119 138 176 250 302 378 731 1040 1131 1147 1421 1434 1437 2919 2994 3027", "structure_Å": "C1 0.00 0.00 3.47; H2 0.13 0.22 4.54; H3 0.02 -1.08 3.30; H4 0.82 0.46 2.89; O5 -1.28 0.47 3.01; Si6 -1.76 2.04 2.99; I7 0.06 3.58 1.58; I8 -1.23 3.07 5.21; I9 -4.25 2.03 2.86; Ta(s) 0.49 2.62 -1.16; Si(s) 1.43 5.18 -0.44"}}, "notes": ["SiI3OCH3* is taken as it lands from the gas, with no full bond from its Si to the slab. A form with one may be much lower, and may be the one in which it lands on another face.", "In RPBE the reactant lies above the free molecule at this structure, so that method's rates here mean little."], "notes_on_the_results": {"doubts": ["I* moves an atom of the slab by 1.39 Å, so it doesn't simply lie on the face as that was cut."]}, "run_times": ["a search for a fragment's poses with the learned potential PET-MAD (96 atoms): 512 s on 16 vCPUs (AMD EPYC).", "a search for a step's saddles with the learned potential PET-MAD (96 atoms): 1,590 s on 16 vCPUs (AMD EPYC).", "rev-vdW-DF2 search for a saddle and its ends in our DFT code, with the learned potential PET-MAD choosing the steps, 2 runs (96 atoms): 892 to 2,251 s each on 16 vCPUs (AMD EPYC).", "rev-vdW-DF2 relaxation of a slab in our DFT code (87 atoms): 36 s on 16 vCPUs (AMD EPYC).", "rev-vdW-DF2 single point on a slab in our DFT code, with a search for lower electronic states, 3 runs (87 to 96 atoms): 43 to 578 s each on 16 vCPUs (AMD EPYC).", "r²SCAN+rVV10 single point on a slab in our DFT code, with a search for lower electronic states, 2 runs (87 to 96 atoms): 240 to 309 s each on 16 vCPUs (AMD EPYC).", "optB88-vdW single point on a slab in our DFT code, with a search for lower electronic states, 2 runs (87 to 96 atoms): 106 to 119 s each on 16 vCPUs (AMD EPYC).", "RPBE single point on a slab in our DFT code, with a search for lower electronic states, 2 runs (87 to 96 atoms): 67 to 339 s each on 16 vCPUs (AMD EPYC, Intel Xeon).", "searches for saddles and their ends with a learned potential, and not DFT (96 atoms): 11 s on one shared H100.", "rev-vdW-DF2 force constants of an adsorbate by finite differences in our DFT code, 2 runs (96 atoms): 505 to 1,319 s each on 16 vCPUs (AMD EPYC)."]}